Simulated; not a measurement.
{"material": "amorphous SiO₂/largely crystalline HfO₂ with an oxide layer of 50% Nb and 50% Tm, at 10.9×10¹⁴ cations/cm²", "family": "thinner and thicker dipole layers between amorphous silica and largely crystalline hafnia", "design": {"dopant": "Nb", "codopant": "Tm", "share": 50, "cations": 12}, "added_cations_1e14_per_cm2": {"Nb": 5.44, "Tm": 5.44}, "method": "Learned potentials made this structure. NEP89 quenched the two films, and PET-MAD relaxed them, and then, with every mass set to 25 u, melted the middle of the stack at 5000 K, held it at 3200 K for 4.5 ps, cooled it to 1400 K in 9 ps and then to 100 K, and relaxed it. r²SCAN in our DFT code at 500 eV (PAW, Γ point, dipole correction) then relaxed it for up to 12 steps, towards 0.12 eV/Å. Atoms tagged 0 stayed where the potentials put them, and those tagged 2 moved as one body. The undoped stacks' and crystalline oxides' values were calculated beforehand in our DFT code, with the same PAW files. A threshold shift is the vacuum step of a blank, which is the same stack with a layer of HfO₂, less this stack's. The learned potential is poor for open 4f shells, so it melted Lu in place of Tm, and only the DFT relaxation tells the two apart. There Tm is trivalent, with its 4f electrons held in the core, so their levels are left out of the gap. The blank's layer has as many cations as this one. What HSE06 adds to the blank is taken from a blank with eight. No cell was tested for whether bonds still join the silica to the hafnia.", "check_against_measurements": "At this dose the method failed its check. With La, Al and Y, mean shifts from the blank were 0.37 V off, where predicting no shift gives 0.29, though the three came out in the measured order. From the stack with no layer, which wasn't the check's zero, they were 0.20 V off. The measured values were interpolated or scaled from other doses, and the other elements and quantities are unchecked at this one. No measured shift was compared for Nb. No measured shift was compared for Tm.", "limits": "There is no silicon channel, gate metal or fixed charge, and the layer was put at the interface by hand. The potentials have no explicit long-range electrostatics. PET-MAD's energies favour large dipoles more than r²SCAN's do, so it probably exaggerates differences between layers. The slab's free faces can set its gap. The melt's height is fixed by an assumed volume for each oxide, which the added thickness mostly repeats.", "note": "This is one small glass. Its step scatters from glass to glass by 0.6 to 1.2 V, depending on the layer, so only the mean of many is a prediction. A state's shares are as our DFT code divides it among the atoms, and another division would give other shares.", "caution": "Some of these results are doubtful; see the notes after them.", "zero_of_the_shifts": "The blank only adds HfO₂ to HfO₂, which should shift nothing, yet its vacuum step lies 0.41 ± 0.05 V from that of the stack with no layer, for an unknown cause. So the zero of these shifts is unsure by about that much, and those from the blank were mostly more negative than the measured ones. This layer's mean shift is negative from the blank and positive from the stack with no layer, so the calculation doesn't show which way it moves a threshold.", "threshold_shift_of_all_cells_V": {"mean": -0.107, "standard_error": 0.078, "cells": 128, "mean_from_the_stack_with_no_layer": 0.303}, "r2SCAN": {"vacuum_step_hafnia_less_silica_eV": -2.1, "slab_gap_eV": 2.264, "highest_filled_state_shares": {"O": 0.94, "Si": 0.03, "Hf": 0.0, "Tm": 0.03, "Nb": 0.0}, "lowest_empty_state_shares": {"O": 0.33, "Si": 0.0, "Hf": 0.03, "Tm": 0.01, "Nb": 0.63}, "threshold_shift_V": 0.575, "largest_force_left_eV_per_angstrom": 0.105, "dopants": {"Nb": {"effective_coordination_number": 5.0, "oxygen_bond_angstrom": 1.943, "share_of_its_oxygens_on_Si": 0.21, "share_of_its_oxygens_on_Hf": 0.42}, "Tm": {"effective_coordination_number": 5.09, "oxygen_bond_angstrom": 2.207, "share_of_its_oxygens_on_Si": 0.62, "share_of_its_oxygens_on_Hf": 0.15}}, "Si_O_Si_bridges": 39, "oxygens_on_one_Si": 18, "O_O_bonds": 0}, "structure_from_the_learned_potentials": {"cell_angstrom": [10.5, 10.5, 31.0], "elements": "O O Si Si O O O O O Si O O O Si Si Si O O Si O Si O O Si O Si O Si O O O O O O O Si Si O Si O Si Si Si O O O Si Si O Si O O O O Si O O Si O O O O O O Si O O O O O Si O Hf O O O O Hf Hf Hf O O O O O Hf O Hf O Hf O O O O Hf Hf O O Hf O O O Hf Hf Hf O O O O Hf O O Hf O O Hf Hf O O O O O O O O Hf O Hf O O O O Hf O O O Hf Hf O Hf O O Hf O O O O O Tm O Nb O O O O O O O O O O O O Nb Tm O O Nb Tm Nb O Tm Tm O O O Nb Nb Tm O", "tags": "010111000101001111101011001110110110000000100001010000011011101101010011221212221111212121112222121211121222112221121122122111121112122122211212111111111111111111111111111111111111", "positions_angstrom": [[4.548, 9.423, 6.323], [1.623, 3.582, 10.303], [1.286, 8.733, 8.932], [0.488, 2.531, 9.804], [3.959, 2.879, 10.988], [9.823, 3.574, 9.353], [8.358, 1.677, 8.494], [8.595, 7.397, 7.787], [8.01, 4.345, 7.599], [5.622, 5.556, 9.592], [7.079, 8.586, 5.834], [9.495, 9.968, 12.384], [4.397, 6.359, 8.71], [4.321, 5.8, 7.214], [5.888, 8.746, 11.284], [2.654, 3.725, 11.552], [8.659, 1.582, 20.714], [2.099, 8.027, 12.95], [8.743, 7.055, 16.979], [0.946, 1.65, 8.476], [7.736, 7.617, 9.198], [2.76, 8.645, 8.245], [5.933, 1.499, 9.718], [1.977, 8.552, 14.467], [8.089, 6.135, 5.608], [7.242, 4.876, 6.254], [8.767, 8.461, 10.133], [4.738, 2.608, 9.57], [2.001, 3.296, 12.911], [6.336, 0.711, 5.352], [5.495, 5.482, 11.2], [8.74, 3.214, 15.47], [6.229, 2.314, 7.391], [9.762, 7.359, 12.209], [0.635, 9.068, 15.078], [0.662, 1.818, 6.865], [0.393, 9.435, 6.258], [3.767, 2.085, 8.326], [6.037, 2.273, 5.793], [2.039, 2.406, 6.289], [8.977, 3.139, 8.063], [6.831, 1.205, 8.392], [0.104, 0.755, 12.374], [0.237, 0.528, 5.959], [6.647, 10.227, 7.771], [4.456, 2.57, 5.653], [3.451, 2.866, 6.908], [8.828, 8.57, 11.768], [1.895, 8.942, 5.816], [8.748, 4.708, 14.888], [9.952, 2.892, 6.78], [6.951, 3.549, 5.282], [3.434, 4.455, 7.19], [9.718, 8.455, 5.665], [8.378, 7.651, 6.2], [5.438, 4.016, 9.155], [10.41, 1.593, 10.987], [3.227, 8.516, 6.671], [5.972, 3.752, 16.0], [10.206, 4.977, 14.347], [5.09, 10.098, 11.465], [3.613, 6.975, 6.344], [3.13, 9.783, 14.703], [7.134, 6.1, 9.37], [6.135, 9.835, 6.273], [6.32, 8.374, 9.74], [0.512, 7.299, 9.109], [4.612, 7.718, 11.866], [0.296, 9.447, 7.871], [5.799, 5.492, 6.648], [4.417, 6.116, 12.193], [1.639, 9.092, 10.482], [1.423, 0.155, 24.188], [5.258, 8.909, 23.709], [3.878, 7.18, 21.801], [0.055, 0.159, 25.661], [3.571, 8.981, 20.002], [9.26, 1.904, 25.289], [1.422, 7.155, 24.187], [9.26, 8.903, 25.291], [1.093, 5.505, 19.918], [10.144, 1.461, 13.775], [3.741, 0.068, 21.831], [8.379, 3.424, 18.447], [5.303, 7.158, 25.667], [7.64, 7.199, 20.319], [8.115, 0.154, 25.717], [5.073, 5.42, 21.593], [2.535, 1.905, 23.905], [10.302, 5.413, 21.592], [3.69, 5.468, 20.024], [0.583, 0.764, 19.68], [0.056, 7.158, 25.662], [8.115, 3.655, 25.716], [4.007, 8.903, 25.292], [6.672, 7.155, 24.193], [6.497, 5.398, 20.163], [0.008, 5.411, 23.704], [10.077, 4.606, 18.406], [7.783, 1.905, 23.905], [4.482, 5.498, 16.763], [8.745, 9.227, 20.52], [7.642, 3.596, 20.419], [1.422, 3.655, 24.188], [4.994, 8.89, 21.607], [8.114, 7.154, 25.718], [5.303, 0.157, 25.666], [7.784, 5.406, 23.904], [2.827, 3.751, 15.426], [4.838, 1.895, 21.641], [7.786, 8.904, 23.905], [5.304, 3.657, 25.668], [4.007, 5.404, 25.293], [3.108, 3.393, 18.264], [4.452, 9.195, 17.02], [4.008, 1.904, 25.294], [7.328, 0.176, 20.146], [9.781, 0.904, 17.053], [0.008, 8.909, 23.705], [5.257, 5.41, 23.71], [9.2, 3.7, 21.762], [0.055, 3.656, 25.66], [2.862, 3.656, 25.716], [8.97, 5.432, 19.961], [1.229, 3.686, 21.97], [10.475, 2.031, 21.378], [3.901, 3.698, 21.75], [6.672, 0.154, 24.194], [6.305, 0.15, 22.005], [6.413, 7.189, 22.045], [1.18, 7.09, 22.03], [2.863, 0.154, 25.716], [2.508, 3.842, 20.218], [0.008, 1.91, 23.703], [2.536, 8.905, 23.901], [0.989, 0.157, 21.992], [9.259, 5.405, 25.29], [6.671, 3.655, 24.193], [5.256, 1.91, 23.709], [2.495, 7.149, 20.281], [1.14, 8.765, 20.122], [2.862, 7.155, 25.715], [10.333, 8.762, 21.618], [2.535, 5.405, 23.903], [6.12, 2.048, 20.1], [2.963, 5.44, 11.688], [7.41, 5.034, 13.954], [8.078, 5.761, 16.106], [7.558, 2.068, 16.779], [7.411, 0.288, 15.569], [3.858, 7.333, 16.782], [8.655, 8.399, 16.093], [7.152, 0.354, 18.207], [6.255, 8.805, 20.031], [10.11, 6.368, 17.465], [1.745, 1.336, 16.065], [7.236, 8.546, 12.219], [0.493, 3.364, 17.049], [6.392, 3.66, 22.102], [2.783, 7.213, 18.207], [2.411, 0.246, 18.161], [9.139, 7.096, 21.781], [2.661, 7.354, 15.402], [0.746, 1.614, 17.857], [3.096, 9.676, 11.926], [4.782, 5.738, 13.741], [1.647, 0.436, 12.542], [3.268, 0.245, 16.386], [0.792, 3.155, 14.641], [4.023, 3.55, 16.675], [5.843, 7.328, 15.855], [9.416, 10.264, 15.047], [1.003, 7.028, 11.177], [7.747, 7.446, 18.224], [3.003, 1.805, 20.366], [4.548, 1.568, 16.451], [6.048, 5.551, 15.176], [2.354, 10.452, 20.304], [6.783, 9.26, 16.865], [0.548, 3.071, 19.526]]}, "structure_after_r2SCAN": {"cell_angstrom": [10.5, 10.5, 31.0], "elements": "O O Si Si O O O O O Si O O O Si Si Si O O Si O Si O O Si O Si O Si O O O O O O O Si Si O Si O Si Si Si O O O Si Si O Si O O O O Si O O Si O O O O O O Si O O O O O Si O Hf O O O O Hf Hf Hf O O O O O Hf O Hf O Hf O O O O Hf Hf O O Hf O O O Hf Hf Hf O O O O Hf O O Hf O O Hf Hf O O O O O O O O Hf O Hf O O O O Hf O O O Hf Hf O Hf O O Hf O O O O O Tm O Nb O O O O O O O O O O O O Nb Tm O O Nb Tm Nb O Tm Tm O O O Nb Nb Tm O", "tags": "010111000101001111101011001110110110000000100001010000011011101101010011221212221111212121112222121211121222112221121122122111121112122122211212111111111111111111111111111111111111", "positions_angstrom": [[4.548, 9.423, 6.323], [1.626, 3.591, 10.226], [1.286, 8.733, 8.932], [0.48, 2.54, 9.775], [3.954, 2.87, 10.968], [9.81, 3.586, 9.354], [8.358, 1.677, 8.494], [8.595, 7.397, 7.787], [8.01, 4.345, 7.599], [5.627, 5.547, 9.57], [7.079, 8.586, 5.834], [9.437, 9.951, 12.335], [4.397, 6.359, 8.71], [4.321, 5.8, 7.214], [5.849, 8.734, 11.234], [2.642, 3.72, 11.481], [8.497, 1.482, 20.457], [2.002, 7.957, 12.828], [8.646, 6.979, 16.734], [0.946, 1.65, 8.476], [7.718, 7.602, 9.175], [2.76, 8.645, 8.245], [5.941, 1.503, 9.72], [1.896, 8.455, 14.345], [8.089, 6.135, 5.608], [7.242, 4.876, 6.254], [8.747, 8.447, 10.11], [4.747, 2.604, 9.556], [1.943, 3.287, 12.809], [6.336, 0.711, 5.352], [5.501, 5.485, 11.18], [8.659, 3.181, 15.293], [6.229, 2.314, 7.391], [9.69, 7.347, 12.215], [0.613, 9.03, 15.033], [0.662, 1.818, 6.865], [0.393, 9.435, 6.258], [3.767, 2.085, 8.326], [6.037, 2.273, 5.793], [2.039, 2.406, 6.289], [8.977, 3.139, 8.063], [6.831, 1.205, 8.392], [0.048, 0.741, 12.299], [0.237, 0.528, 5.959], [6.647, 10.227, 7.771], [4.456, 2.57, 5.653], [3.451, 2.866, 6.908], [8.77, 8.544, 11.735], [1.895, 8.942, 5.816], [8.625, 4.641, 14.632], [9.952, 2.892, 6.78], [6.951, 3.549, 5.282], [3.434, 4.455, 7.19], [9.718, 8.455, 5.665], [8.378, 7.651, 6.2], [5.441, 4.011, 9.144], [10.385, 1.584, 10.928], [3.227, 8.516, 6.671], [5.889, 3.648, 15.83], [10.081, 4.943, 14.109], [5.071, 10.093, 11.404], [3.613, 6.975, 6.344], [3.092, 9.667, 14.494], [7.14, 6.084, 9.359], [6.135, 9.835, 6.273], [6.298, 8.354, 9.702], [0.512, 7.299, 9.109], [4.564, 7.714, 11.818], [0.296, 9.447, 7.871], [5.799, 5.492, 6.648], [4.374, 6.109, 12.112], [1.59, 9.107, 10.472], [1.235, 0.047, 23.922], [5.07, 8.801, 23.442], [3.714, 7.07, 21.558], [-0.134, 0.051, 25.394], [3.423, 8.855, 19.748], [9.072, 1.796, 25.022], [1.234, 7.047, 23.92], [9.072, 8.795, 25.024], [0.93, 5.386, 19.661], [10.038, 1.453, 13.671], [3.564, -0.058, 21.579], [8.224, 3.314, 18.2], [5.115, 7.05, 25.401], [7.489, 7.093, 20.056], [7.927, 0.046, 25.45], [4.909, 5.312, 21.327], [2.347, 1.797, 23.638], [10.133, 5.304, 21.324], [3.528, 5.358, 19.781], [0.435, 0.649, 19.44], [-0.133, 7.05, 25.395], [7.926, 3.547, 25.449], [3.819, 8.795, 25.026], [6.483, 7.047, 23.927], [6.332, 5.302, 19.893], [-0.18, 5.303, 23.437], [9.916, 4.49, 18.141], [7.595, 1.797, 23.638], [4.419, 5.39, 16.635], [8.589, 9.144, 20.281], [7.481, 3.493, 20.159], [1.234, 3.547, 23.921], [4.836, 8.774, 21.333], [7.926, 7.046, 25.451], [5.115, 0.049, 25.399], [7.596, 5.298, 23.638], [2.764, 3.706, 15.251], [4.662, 1.786, 21.377], [7.597, 8.796, 23.638], [5.115, 3.549, 25.401], [3.819, 5.296, 25.027], [2.962, 3.248, 18.058], [4.321, 9.098, 16.836], [3.82, 1.796, 25.028], [7.169, 0.078, 19.888], [9.683, 0.828, 16.85], [-0.18, 8.801, 23.438], [5.069, 5.302, 23.443], [9.028, 3.596, 21.506], [-0.134, 3.548, 25.393], [2.674, 3.548, 25.449], [8.805, 5.313, 19.704], [1.053, 3.575, 21.718], [10.305, 1.92, 21.121], [3.733, 3.594, 21.506], [6.484, 0.046, 23.927], [6.128, 0.046, 21.738], [6.248, 7.086, 21.779], [1.007, 6.983, 21.769], [2.675, 0.046, 25.449], [2.346, 3.735, 19.979], [-0.18, 1.802, 23.436], [2.348, 8.797, 23.634], [0.819, 0.042, 21.739], [9.071, 5.297, 25.023], [6.483, 3.547, 23.927], [5.068, 1.802, 23.443], [2.329, 7.037, 20.043], [0.987, 8.663, 19.864], [2.674, 7.047, 25.448], [10.173, 8.666, 21.349], [2.347, 5.297, 23.636], [5.942, 1.949, 19.841], [2.946, 5.423, 11.594], [7.262, 4.912, 13.74], [7.958, 5.703, 15.858], [7.392, 1.993, 16.518], [7.323, 0.198, 15.343], [3.756, 7.215, 16.611], [8.559, 8.314, 15.845], [7.02, 0.281, 17.963], [6.105, 8.7, 19.753], [9.996, 6.265, 17.222], [1.675, 1.255, 15.86], [7.184, 8.525, 12.184], [0.42, 3.288, 16.826], [6.222, 3.559, 21.834], [2.626, 7.093, 17.984], [2.31, 0.162, 17.962], [8.978, 6.994, 21.501], [2.567, 7.222, 15.224], [0.646, 1.521, 17.634], [3.065, 9.672, 11.912], [4.671, 5.705, 13.661], [1.575, 0.41, 12.537], [3.181, 0.152, 16.177], [0.683, 3.128, 14.506], [3.931, 3.453, 16.503], [5.742, 7.234, 15.721], [9.326, 10.167, 14.827], [0.925, 6.952, 11.14], [7.653, 7.368, 17.98], [2.838, 1.699, 20.147], [4.47, 1.466, 16.233], [5.967, 5.457, 15.038], [2.207, 10.337, 20.047], [6.655, 9.165, 16.627], [0.378, 2.96, 19.284]]}, "notes_on_the_results": {"known_limit": "Where our DFT code holds a lanthanide's 4f shell in the core, it uses pslibrary's PAW files with an added f projector. That projector was set by agreement with VASP, so a repeat in VASP isn't wholly independent. "}, "run_times": ["melt and quench of 2 cells with the learned potential PET-MAD, 64 runs (180 atoms): 2,581 to 5,042 s each on 4 vCPUs (AMD EPYC, Intel Xeon).", "r²SCAN relaxation in our DFT code, 128 runs (180 atoms): 157 to 736 s each on 16 vCPUs (AMD EPYC, Intel Xeon).", "HSE06 single point in our DFT code, 4 runs (180 atoms): 952 to 1,019 s each on 16 vCPUs (AMD EPYC)."]}